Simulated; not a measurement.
{"formula": "Sr4CoHfO8", "space_group": "Cmmm", "property": "electric field gradients and quadrupole couplings", "method": {"name": "r²SCAN+U (U = 2.3 eV on Co)", "program": "dft", "known_error": "In our tests on 74 crystals, none a known magnet or with a U, 83 quadrupole couplings lay typically 10% from the measured ones, but small ones can be far off, and in four salts with nearly degenerate d orbitals Fe's Mössbauer splittings were mostly 1.6 to 3 times too large."}, "notes": ["The gradients are for atoms at rest. Vzz is the tensor's principal value of largest size. A coupling is the size of eQVzz/h, for the isotope's tabulated quadrupole moment Q (Stone, IAEA, INDC(NDS)-0833, 2021). A site's number counts its element's sites in the structure's order.", "Spin–orbit coupling is left out, which can move the gradients at and beside Hf. In our tests it moved some heavy elements' by next to nothing, and Bi's in Bi₂Se₃ by over half.", "The gradients are those of the magnetic state, whose order, uneven filling of the orbitals or slight distortion can give a site a gradient or an asymmetry that the structure's symmetry forbids. Where it makes a site's atoms differ, the largest is given. An NQR line leaves out the hyperfine field of that order, which would split it.", "The remaining notes are on the crystal's structure and ground state.", "In our tests on oxides, the gap in r²SCAN with a U missed measured ones by 0.5 eV on average, and was about as often too wide as too narrow.", "r²SCAN+U can choose the wrong magnetic order, or give one to a crystal that really has none."], "caution": "Some of these results are doubtful; see the notes after them.", "structure": {"cell": {"a": 5.511, "b": 12.656, "c": 5.507}, "sites": [["Sr", "4i", 0, 0.3529, 0], ["Sr", "4j", 0, 0.1439, 0.5], ["Co", "2a", 0, 0, 0], ["Hf", "2c", 0.5, 0, 0.5], ["O", "4i", 0, 0.1541, 0], ["O", "4j", 0, 0.3354, 0.5], ["O", "8o", 0.2398, 0, 0.2382]], "relaxed_in": "r²SCAN+U (U = 2.3 eV on Co)", "starting_structure": "a guess, made by putting other elements into another crystal's structure, and relaxing or resizing it with learned potentials"}, "values": {"sites": {"Sr1": {"Vzz_1e21_V_per_m2": -1.73, "asymmetry": 0.47, "isotope": "87Sr", "quadrupole_coupling_size_MHz": 12.8, "highest_NQR_line_MHz": 2.09}, "Sr2": {"Vzz_1e21_V_per_m2": -5.53, "asymmetry": 0.37, "isotope": "87Sr", "quadrupole_coupling_size_MHz": 40.8, "highest_NQR_line_MHz": 6.72}, "Co": {"Vzz_1e21_V_per_m2": 13.0, "asymmetry": 0.93, "Vzz_axis": "at 58° to its shortest bond (to O)", "isotope": "59Co", "quadrupole_coupling_size_MHz": 132, "highest_NQR_line_MHz": 25.6}, "Hf": {"Vzz_1e21_V_per_m2": -10.7, "asymmetry": 0.04, "isotope": "177Hf", "quadrupole_coupling_size_MHz": 870, "highest_NQR_line_MHz": 186}, "O1": {"Vzz_1e21_V_per_m2": 10.2, "asymmetry": 0.22, "isotope": "17O", "quadrupole_coupling_size_MHz": 6.3, "highest_NQR_line_MHz": 1.87}, "O2": {"Vzz_1e21_V_per_m2": -2.14, "asymmetry": 0.14, "isotope": "17O", "quadrupole_coupling_size_MHz": 1.32, "highest_NQR_line_MHz": 0.396}, "O3": {"Vzz_1e21_V_per_m2": 8.1, "asymmetry": 0.11, "isotope": "17O", "quadrupole_coupling_size_MHz": 5.02, "highest_NQR_line_MHz": 1.5}}}, "ground_state": {"method": "r²SCAN+U", "program": "dft", "energy_above_hull_meV_per_atom": 5, "magnetic_order": "antiferromagnetic"}, "notes_on_the_results": {"notes": ["By Löwdin's projections, Co's d orbitals hold 7.04 electrons, and dxy + dx²−y² − (dxz + dyz)/2 − dz² is +0.42, with z along the axis of Vzz. These counts move charge from anions to cations, so they compare only between sites with like neighbours, and to about 0.03 electron. A positive imbalance makes Vzz more positive, but uneven p orbitals, which aren't counted, often outweigh it.", "Where the asymmetry is near 1, Vzz's sign and axis say little.", "The remaining notes are on the crystal's structure and ground state.", "The electrons with a U may settle in several states, and this is the lowest that a search found in this cell."]}, "run_times": {"this_property": ["r²SCAN+U single point with electric field gradients (28 atoms, 120 k-points, spin-polarised): 1.8 min on 16 vCPUs (AMD EPYC).", "r²SCAN+U single point (28 atoms, 120 k-points, spin-polarised): 91 s on 16 vCPUs (AMD EPYC).", "Together these used 53 vCPU-minutes."]}}